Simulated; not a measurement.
{"formula": "Sc0.733Mg0.267S", "space_group": "Fm-3m", "property": "random alloy", "of": {"alloy": "Sc1-xMgxS", "x": 0.267}, "method": {"name": "r²SCAN on a special quasirandom cell of 60 atoms, at 0 K and without the entropy of mixing", "program": "The DFT code, and icet 4.0 for the arrangement", "known_error": "We have no test on such alloys, and in our tests on eight alloys of two metals, the mixing energy missed the measured or fitted one by 17 meV per atom on average, and by 48 in Cu–Au."}, "notes": ["Sc and Mg differ by an odd number of valence electrons. The cell has no spin and no defect to compensate that, where a real alloy may trap or compensate its carriers.", "Neither end member was found to have moments, and the cell was calculated without spin.", "The distances are means over each shared site's 6 nearest atoms.", "The formation energy is relative to hcp Mg, hcp Sc (ferromagnetic in r²SCAN, unlike the real metal; the moments lower that metal by about 40 meV per Sc atom) and orthorhombic S₈."], "values": {"mixing_energy_meV_per_atom": 33.1, "interaction_parameter_eV_per_shared_site": 0.339, "formation_energy_eV_per_atom": -1.96, "density_g_per_cm3": 3.35, "volume_Å3_per_atom": 17.72, "volume_above_vegards_law_percent": 0.4, "mean_nearest_neighbour_distances_Å": {"Sc–S": 2.62, "Mg–S": 2.58}}, "structure": {"cell": {"a": 5.214}, "sites": [[{"Sc": 0.733, "Mg": 0.267}, "4a", 0, 0, 0], ["S", "4b", 0.5, 0.5, 0.5]], "relaxed_in": "r²SCAN", "starting_structure": "one between the relaxed ScS and MgS, both begun in the structure of ScS, which is a calculated one from the Materials Project"}, "ground_state": {"method": "r²SCAN", "program": "dft", "energy_above_hull_meV_per_atom": 45}, "notes_on_the_results": {"notes": ["The cell has no gap in r²SCAN, so HSE06 wasn't run.", "Among measured and predicted phases the hull is of ScS (P6_3/mmc) and MgS (Fm-3m), and lies 12 meV per atom below the end members in this structure, from which the mixing energy is taken.", "The mixing energy takes the end members on the cell's own k-points, and would be 32.6 meV per atom with them on their usual meshes. In our tests on small cells of metals, the k-points left errors of up to 4 meV per atom in the mixing energy.", "The structure is the supercell's average, in ScS's symmetry, and the atoms lie up to 0.16 Å from its sites. A learned potential took the relaxation's first steps, and DFT finished it."]}, "run_times": {"this_property": ["r²SCAN single point, 4 runs (2 atoms): from 3 s (12×12×12 k-mesh, spin-polarised, light settings) to 4 s (6×6×6 k-mesh, spin-polarised) on 4 vCPUs (AMD EPYC), summing to 13 s.", "r²SCAN relaxation, 2 runs (2 atoms, 4 steps): 4 s (14×14×14 k-mesh) and 5 s (18×18×18 k-mesh) on 4 vCPUs (AMD EPYC).", "r²SCAN single point with band energies (2 atoms, 11×11×11 k-mesh, bands at 199 k-points): 4 s on 4 vCPUs (AMD EPYC).", "The learned potential PET-MAD, first guess at the structure, which DFT may not use (2 atoms): 11 s on 4 vCPUs (AMD EPYC).", "r²SCAN single point, 5 runs (2 atoms): from 4 s (6×6×6 k-mesh, spin-polarised) to 8 s (2,880 k-points) on 4 vCPUs (AMD EPYC), summing to 28 s.", "r²SCAN single point (60 atoms, 96 k-points): 2.0 min on 16 vCPUs (AMD EPYC).", "r²SCAN relaxation, 3 runs (2 atoms, 6×6×6 k-mesh): from 4 s (4 steps) to 5 s (6 steps) on 4 vCPUs (AMD EPYC), summing to 13 s.", "r²SCAN relaxation (60 atoms, 48 k-points, 7 steps): 3.0 min on 16 vCPUs (AMD EPYC).", "r²SCAN single point with band energies, 3 runs (2 atoms, 6×6×6 k-mesh): from 4 s (bands at 68 k-points) to 5 s (bands at 18 k-points) on 4 vCPUs (AMD EPYC), summing to 13 s.", "The learned potential PET-MAD, relaxations of the shaken end members, with the choice of their supercell (60 atoms): 27 s on 4 vCPUs (Intel Xeon).", "icet and the learned potential PET-MAD, search for a special quasirandom structure, and its relaxation to start DFT from (60 atoms): 29 s on 4 vCPUs (Intel Xeon).", "Together these used 90 vCPU-minutes.", "Its runs, timed or not, include those on its pure end members."]}}